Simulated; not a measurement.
{"title": "SnH₄(g) → SnH₃* + H*, at the two atoms of one dimer (bare Ge and bare Ge) on otherwise H-covered Ge(001)-2×1", "sort": "dissociative adsorption", "process": "epitaxy on Ge from the vapour, or its doping, pretreatment or contamination", "equation": "SnH₄(g) → SnH₃* + H*", "surface": "H-covered Ge(001)-2×1: rows of dimers, eight to a cell. Each dangling bond bears H, except at the reacting site. The site is the two atoms of one dimer (Ge and Ge), which are bare. What it costs to uncover a site isn't counted. In the equation, * marks a group on the surface.", "molecules": ["stannane"], "series": [{"series": "dissociative adsorption, as the reaction changes (crystal: Ge; face: (001)-2×1; cover of the other sites: H; at the two atoms of one dimer (bare Ge and bare Ge))", "what_changes": "the reaction", "here": "SnH₄(g) → SnH₃* + H*"}, {"series": "dissociative adsorption, as the crystal changes (reaction: SnH₄(g) → SnH₃* + H*; face: (001)-2×1; cover of the other sites: H; site: the two atoms of one dimer)", "what_changes": "the crystal", "here": "Ge, at the two atoms of one dimer (bare Ge and bare Ge)"}, {"series": "dissociative adsorption, as the cover of the other sites changes (reaction: SnH₄(g) → SnH₃* + H*; crystal: Ge; face: (001)-2×1; at the two atoms of one dimer (bare Ge and bare Ge))", "what_changes": "the cover of the other sites", "here": "H"}, {"series": "dissociative adsorption, as the face changes (reaction: SnH₄(g) → SnH₃* + H*; crystal: Ge; cover of the other sites: H)", "what_changes": "the face", "here": "(001)-2×1, at the two atoms of one dimer (bare Ge and bare Ge)"}, {"series": "dissociative adsorption, as the site's atoms change (reaction: SnH₄(g) → SnH₃* + H*; crystal: Ge; face: (001)-2×1; cover of the other sites: H; site: the two atoms of one dimer)", "what_changes": "the site's atoms", "here": "at the two atoms of one dimer (bare Ge and bare Ge)"}], "method": {"slab": "The slab has 7 atomic layers, and was built at the bulk's r²SCAN+rVV10 lattice constants. Its lowest two layers are held, as is the underside's ending of H. The top's reconstruction and cover were chosen, and weren't tested against others. For this record DFT relaxed all but the 64 held atoms of the slab's 158 (Ge₁₁₂H₄₆), in a periodic cell of 16.00 by 16.00 Å at 90° (2.56 nm²) that is 27.5 Å high.", "dft": "Plane-wave PAW DFT in our DFT code, with a cutoff of 510 eV (around which the plane waves fade out), the single k-point (0.25, 0.25), Gaussian smearing of 0.02 eV and a dipole correction. Each gas is one molecule in a box, at the same cutoff. Structures were converged on r²SCAN+rVV10's own forces, to 0.03 eV/Å unless a doubt says otherwise, by our optimiser, in which a learned potential only chooses the next point. Each energy is then a single point with a search for lower electronic states, magnetic ones included. The values in HSE06-D3(BJ), rev-vdW-DF2 and RPBE are such single points on r²SCAN+rVV10's structures, and not those methods' own minima or saddles. RPBE has no dispersion term, so can put a state that dispersion binds, as it does a large adsorbed molecule, far too high.", "search": "Paths were searched with the potential PET-MAD (PET-MAD-S 1.6, learned from r²SCAN without spin), with D3(BJ) added. From 2 choices of reacting atoms it relaxed 99 poses with the bonds half made, tried to climb from 6 of them to saddles, and drove the bonds from 10 other starts, and found 5 paths, repeats included. One of the lowest paths was then tried in DFT. Each saddle has a negative curvature in DFT, and was followed down on both sides. A lower path, or another reaction altogether, may exist. Any barrier between the gas and the path's start wasn't searched for in DFT.", "clusters": "A value “on a cluster” is the slab's in HSE06-D3(BJ), plus the named method's less HSE06-D3(BJ)'s on H16Ge9Sn, which is cut from each structure around the reacting atoms, with H on its 12 cut bonds. A gas is its own cluster. Those runs are our DFT code's, all-electron and scalar-relativistic, with the functionals in x2c-TZVPPall with added diffuse functions, and with no counterpoise correction. Whatever the cluster leaves out, such as most of a molecule's binding by dispersion, stays the hybrid's. As a test of the cut, the change from r²SCAN+rVV10 to HSE06-D3(BJ) in the barrier differs by 0.06 eV between cluster and slab, or 32% of that value.", "zero_point_terms": "They are harmonic, from the vibrations of 11 atoms at and around the reacting bonds, with all the others held. Each is for r²SCAN+rVV10's own states, and needn't suit a method whose value is between others.", "warnings": "The optimiser's points go through the program's interface for dynamics, which can warn of a trajectory's energy whenever the search jumps to an unrelated structure. A real change of electronic state at a given structure shows against its single point, and is then listed as a doubt."}, "known_errors": ["This sort of step missed our check against measurements. Against 3 measured activation energies of hydrides' and HCl's sticking on Si(001) and Ge(001), with zero-point terms added and the lowest of our mechanisms for each, r²SCAN+rVV10 was off by 0.33 eV on average (98% of their mean size), and too low in each. On the same structures the error was 0.26 eV (77%) in HSE06-D3(BJ), 0.21 eV (62%) in rev-vdW-DF2, 0.19 eV (57%) in RPBE. An apparent activation energy of sticking is only a rough measure of the saddle's energy from the gas.", "In 94 random steps of this kind, a second search with two to four times the tries found a path more than 0.1 eV lower, or one with no barrier, in 6, where barriers averaged 1.0 eV. Six slower ones hadn't ended, and neither search can find a mechanism that wasn't among its routes.", "On our structures, mostly of non-metals, VASP's single points repeated 133 of r²SCAN+rVV10's barriers to 0.008 eV on average (1% of their mean size), and 159 reaction energies to 0.012 eV (1%). A finer k-mesh moved such values by under 0.01 eV on average (under 1%), and by 0.17 eV at most.", "Energies are electronic ones, extrapolated to no smearing, with no zero-point, thermal or entropy terms and no spin–orbit coupling. They hold for this slab and coverage, and the slab's size wasn't varied for this case."], "reacting_bonds": {"site_and_mechanism": "SnH₃ goes to a surface Ge atom and H to the other", "bonds_to_form": ["Sn159–Ge12", "H160–Ge11"], "bonds_to_break": ["Sn159–H160"]}, "outcome": "One saddle was found on the path.", "values": [{"quantity": "barrier", "definition": "The energy of the saddle less that of the adsorbed complex. The path itself starts 0.07 eV above the latter, and no barrier between those two was calculated.", "eV": {"r²SCAN+rVV10": 0.2, "HSE06-D3(BJ)": 0.27, "rev-vdW-DF2": 0.27, "RPBE": 0.04, "ωB97M-V on a cluster": 0.37}, "agreement": "The slab's 3 methods with dispersion span 0.07 eV, or 35% of r²SCAN+rVV10's value.", "zero_point_term_to_add_eV": {"r²SCAN+rVV10": -0.02}}, {"quantity": "saddle's energy from the gas", "definition": "The energy of the saddle less that of the reactants apart. It's negative where the saddle lies below the gas's level.", "eV": {"r²SCAN+rVV10": -0.36, "HSE06-D3(BJ)": -0.42, "rev-vdW-DF2": -0.18, "RPBE": 0.2, "ωB97M-V on a cluster": -0.27}, "agreement": "The slab's 3 methods with dispersion agree on the sign, and span 0.24 eV, or 67% of r²SCAN+rVV10's value. RPBE, without dispersion, has the opposite sign to r²SCAN+rVV10.", "zero_point_term_to_add_eV": {"r²SCAN+rVV10": 0.01}}, {"quantity": "reverse barrier", "definition": "The energy of the saddle less that of the path's end.", "eV": {"r²SCAN+rVV10": 1.7, "HSE06-D3(BJ)": 1.76, "rev-vdW-DF2": 1.48, "RPBE": 1.48, "ωB97M-V on a cluster": 1.9}, "agreement": "The slab's 3 methods with dispersion span 0.28 eV, or 16% of r²SCAN+rVV10's value.", "zero_point_term_to_add_eV": {"r²SCAN+rVV10": -0.04}}, {"quantity": "largest rise", "definition": "Each method's own largest rise from one state to a later one, between the reactants and the products, among the states that it calculated. In r²SCAN+rVV10 it's from the adsorbed complex to the saddle.", "eV": {"r²SCAN+rVV10": 0.2, "HSE06-D3(BJ)": 0.27, "rev-vdW-DF2": 0.27, "RPBE": 0.2, "ωB97M-V on a cluster": 0.37}, "agreement": "The slab's 3 methods with dispersion span 0.07 eV, or 35% of r²SCAN+rVV10's value.", "zero_point_term_to_add_eV": {"r²SCAN+rVV10": -0.02}}, {"quantity": "adsorption energy", "definition": "The energy of the adsorbed complex less that of the reactants apart. It's negative where the gas binds, before it reacts. Only places near the reacting sites were searched.", "eV": {"r²SCAN+rVV10": -0.56, "HSE06-D3(BJ)": -0.69, "rev-vdW-DF2": -0.45, "RPBE": 0.16, "ωB97M-V on a cluster": -0.64}, "agreement": "The slab's 3 methods with dispersion agree on the sign, and span 0.24 eV, or 43% of r²SCAN+rVV10's value. RPBE, without dispersion, has the opposite sign to r²SCAN+rVV10.", "zero_point_term_to_add_eV": {"r²SCAN+rVV10": 0.04}}, {"quantity": "reaction energy", "definition": "The energy of the path's end less that of the reactants apart. It's negative where the step releases energy. The product is the minimum in which this path ends, and may not be the lowest.", "eV": {"r²SCAN+rVV10": -2.06, "HSE06-D3(BJ)": -2.18, "rev-vdW-DF2": -1.67, "RPBE": -1.28, "ωB97M-V on a cluster": -2.17}, "agreement": "The slab's 3 methods with dispersion agree on the sign, and span 0.51 eV, or 25% of r²SCAN+rVV10's value. RPBE, without dispersion, has the same sign as r²SCAN+rVV10.", "zero_point_term_to_add_eV": {"r²SCAN+rVV10": 0.06}}], "rate_constants": {"about": "log₁₀ of rates in s⁻¹ over one saddle at one site, by harmonic transition-state theory. Each takes its method's energies, and r²SCAN+rVV10's quantum vibrations of the atoms that the zero-point terms cover, with those under 50 cm⁻¹ raised to that. The spread is that of the methods with dispersion. It isn't the whole error, since tunnelling, other paths, anharmonic motion and the other atoms' entropy are left out. None is given where a barrier is too low for the theory, or from a molecule that the method binds by under 3kT. They haven't been checked against measurements, and aren't rates of growth or etching.", "tables": [{"of": "From the gas over the saddle. It's for a free site and an ideal gas at 1 Torr, and holds while adsorbed molecules mostly desorb again. None is given where they would mostly fill the site.", "rates": [{"celsius": 300, "log10_per_second": {"r²SCAN+rVV10": null, "HSE06-D3(BJ)": null, "rev-vdW-DF2": 3.4, "RPBE": 0.0, "ωB97M-V on a cluster": 4.2}}, {"celsius": 400, "log10_per_second": {"r²SCAN+rVV10": 4.6, "HSE06-D3(BJ)": null, "rev-vdW-DF2": 3.3, "RPBE": 0.4, "ωB97M-V on a cluster": 3.9}}, {"celsius": 500, "log10_per_second": {"r²SCAN+rVV10": 4.3, "HSE06-D3(BJ)": null, "rev-vdW-DF2": 3.2, "RPBE": 0.7, "ωB97M-V on a cluster": 3.8}}]}, {"of": "From the adsorbed complex over the saddle. The molecule can desorb instead, so this doesn't rank gases by how readily they react.", "rates": [{"celsius": 300, "log10_per_second": {"r²SCAN+rVV10": 10.8, "HSE06-D3(BJ)": 10.1, "rev-vdW-DF2": 10.1, "RPBE": null, "ωB97M-V on a cluster": 9.2}, "spread_in_decades": 1.6}, {"celsius": 400, "log10_per_second": {"r²SCAN+rVV10": 11.0, "HSE06-D3(BJ)": 10.4, "rev-vdW-DF2": 10.5, "RPBE": null, "ωB97M-V on a cluster": 9.7}, "spread_in_decades": 1.3}, {"celsius": 500, "log10_per_second": {"r²SCAN+rVV10": 11.2, "HSE06-D3(BJ)": 10.7, "rev-vdW-DF2": 10.7, "RPBE": null, "ωB97M-V on a cluster": 10.1}, "spread_in_decades": 1.1}]}, {"of": "Backwards from the path's end over the saddle.", "rates": [{"celsius": 300, "log10_per_second": {"r²SCAN+rVV10": -2.1, "HSE06-D3(BJ)": -2.6, "rev-vdW-DF2": -0.1, "RPBE": -0.1, "ωB97M-V on a cluster": -3.8}, "spread_in_decades": 3.7}, {"celsius": 400, "log10_per_second": {"r²SCAN+rVV10": 0.1, "HSE06-D3(BJ)": -0.3, "rev-vdW-DF2": 1.8, "RPBE": 1.8, "ωB97M-V on a cluster": -1.3}, "spread_in_decades": 3.1}, {"celsius": 500, "log10_per_second": {"r²SCAN+rVV10": 1.7, "HSE06-D3(BJ)": 1.4, "rev-vdW-DF2": 3.2, "RPBE": 3.2, "ωB97M-V on a cluster": 0.5}, "spread_in_decades": 2.7}]}]}, "states": {"about": "All of these are r²SCAN+rVV10's, unless a key names another method. An atom's number is its place in the cell, and a bonded neighbour is any atom within about 1.3 times the sum of the covalent radii, which at a saddle can be a mere contact. Energies count from the surface before the step, with any arriving gas far away. An imaginary wavenumber is from DFT's curvature along a direction that the optimiser's model gave, so its size is a lower limit. Stiff vibrations are the harmonic ones above 1300 cm⁻¹, of the atoms around the reacting bonds alone. Bader's charges are left out where their basins were doubtful, and on a slab with covalent bonds between like atoms, where their signs can mislead. Löwdin's are on another scale, and are too positive by the electrons that their orbitals miss, as their mean shows. A slab's gap and edges are those of the whole thin slab at its k-points, surface states and underside included, so they aren't the material's own. Those points omit Γ, so they can overstate even the slab's gap, and serve only to compare states. Where a molecule has no bound empty level, its LUMO is a state of its box. The dipole is the whole cell's, and is positive where its positive end is on top.", "in_order": [{"state": "the surface before the step", "is": "a minimum", "bonded_neighbours_Å": {"Ge11": "Ge23 2.43, Ge27 2.44, Ge12 2.50", "Ge12": "Ge11 2.50, Ge28 2.52, Ge24 2.52"}, "loewdin_charges_e": {"Ge11": 0.21, "Ge12": -0.1, "mean of all atoms": 0.03}, "gap_eV": {"r²SCAN+rVV10": 1.12, "HSE06-D3(BJ)": 1.5}, "band_edges_from_the_vacuum_eV": {"r²SCAN+rVV10": {"highest_filled": -5.08, "lowest_empty": -3.97}, "HSE06-D3(BJ)": {"highest_filled": -5.24, "lowest_empty": -3.74}}, "dipole_e_Å": 0.15}, {"state": "the arriving gas", "is": "a molecule of SnH₄", "lengths_Å": {"Sn159–H160": 1.7}, "stiff_vibrations_per_cm": [1944, 1950, 1950, 1950], "bonded_neighbours_Å": {"Sn159": "H160 1.70, H162 1.70, H163 1.71, H161 1.71", "H160": "Sn159 1.70"}, "loewdin_charges_e": {"Sn159": 0.6, "H160": -0.1, "mean of all atoms": 0.04}, "homo_lumo_gap_eV": {"r²SCAN+rVV10": 7.91, "HSE06-D3(BJ)": 8.1}}, {"state": "the adsorbed complex", "is": "a minimum off the path, the lowest that was found with the gas whole, which may lie at another site", "energy_eV": -0.56, "lengths_Å": {"Sn159–H160": 1.82, "H160–Ge11": 1.82, "Sn159–Ge11": 3.25}, "stiff_vibrations_per_cm": [1460, 1931, 1961, 1976], "bonded_neighbours_Å": {"Ge11": "H160 1.82, Ge23 2.46, Ge27 2.46, Ge12 2.57, Sn159 3.25", "Sn159": "H162 1.70, H161 1.70, H163 1.70, H160 1.82, Ge11 3.25", "H160": "Ge11 1.82, Sn159 1.82"}, "loewdin_charges_e": {"Ge11": 0.15, "Sn159": 0.73, "H160": -0.08, "mean of all atoms": 0.03}, "gap_eV": {"r²SCAN+rVV10": 1.54, "HSE06-D3(BJ)": 1.93}, "dipole_e_Å": 0.44, "other_bonds_since_the_reactants": "Ge11–Sn159 formed"}, {"state": "the path's start", "is": "a minimum", "energy_eV": -0.49, "lengths_Å": {"Sn159–Ge12": 3.83, "H160–Ge11": 1.84, "Sn159–H160": 1.8}, "other_bonds_since_the_reactants": "Ge11–Sn159 formed"}, {"state": "the saddle", "is": "a saddle", "energy_eV": -0.36, "lengths_Å": {"Sn159–Ge12": 3.16, "H160–Ge11": 1.68, "Sn159–H160": 1.96}, "angles_deg": {"H160–Sn159–Ge12": 76, "Sn159–H160–Ge11": 119}, "imaginary_wavenumber_per_cm": 85, "stiff_vibrations_per_cm": [1483, 1858, 1918, 1958], "bonded_neighbours_Å": {"Ge11": "H160 1.68, Ge27 2.46, Ge23 2.46, Ge12 2.55, Sn159 3.14", "Ge12": "Ge28 2.50, Ge24 2.50, Ge11 2.55, Sn159 3.16", "Sn159": "H162 1.70, H163 1.70, H161 1.73, H160 1.96, Ge11 3.14, Ge12 3.16", "H160": "Ge11 1.68, Sn159 1.96"}, "loewdin_charges_e": {"Ge11": 0.11, "Ge12": -0.18, "Sn159": 0.73, "H160": -0.07, "mean of all atoms": 0.03}, "gap_eV": {"r²SCAN+rVV10": 1.53, "HSE06-D3(BJ)": 1.88}, "dipole_e_Å": 0.45}, {"state": "the path's end", "is": "a minimum", "energy_eV": -2.06, "lengths_Å": {"Sn159–Ge12": 2.61, "H160–Ge11": 1.54, "Sn159–H160": 4.27}, "stiff_vibrations_per_cm": [1898, 1911, 1915, 2047], "bonded_neighbours_Å": {"Ge11": "H160 1.54, Ge23 2.45, Ge27 2.45, Ge12 2.50", "Ge12": "Ge28 2.45, Ge24 2.46, Ge11 2.50, Sn159 2.61", "Sn159": "H161 1.71, H162 1.71, H163 1.71, Ge12 2.61", "H160": "Ge11 1.54"}, "loewdin_charges_e": {"Ge11": 0.1, "Ge12": -0.07, "Sn159": 0.5, "H160": -0.02, "mean of all atoms": 0.03}, "gap_eV": {"r²SCAN+rVV10": 1.77, "HSE06-D3(BJ)": 2.16}, "dipole_e_Å": 0.19}]}, "structures": {"about": "Positions in Å of the reacting groups and the atoms that hold them, with the vacuum along +z. The slab is periodic in its plane, so two bonded atoms may be printed a cell apart. The minima and saddles are r²SCAN+rVV10's.", "the path's start": "Ge11 9.00 8.00 15.07; Ge12 11.47 8.00 15.75; Ge23 8.11 5.96 14.04; Ge24 11.88 6.11 14.13; Ge27 8.11 10.04 14.04; Ge28 11.88 9.89 14.13; Sn159 8.64 8.12 18.32; H160 8.02 7.98 16.63; H161 7.17 8.18 19.19; H162 9.53 6.71 18.62; H163 9.52 9.57 18.41", "the saddle": "Ge11 8.94 8.00 15.10; Ge12 11.43 8.00 15.65; Ge23 8.11 5.95 14.04; Ge24 11.88 6.08 14.11; Ge27 8.11 10.05 14.04; Ge28 11.88 9.92 14.11; Sn159 9.54 8.12 18.19; H160 8.31 8.01 16.67; H161 8.06 8.17 19.07; H162 10.32 6.66 18.57; H163 10.34 9.61 18.45", "the path's end": "Ge11 8.76 8.00 15.34; Ge12 11.27 8.01 15.35; Ge23 8.12 6.00 14.07; Ge24 11.88 6.01 14.06; Ge27 8.12 10.00 14.07; Ge28 11.88 9.99 14.05; Sn159 12.40 8.10 17.69; H160 8.23 8.00 16.78; H161 11.32 8.57 18.93; H162 13.08 6.58 18.09; H163 13.67 9.26 17.60"}, "run_times": ["relaxations with the learned potential PET-MAD and D3(BJ) (158 atoms): 27 s on 8 vCPUs (Intel Xeon).", "search for the step's paths with the learned potential PET-MAD and D3(BJ) (163 atoms): 1,981 s on 16 vCPUs (AMD EPYC).", "r²SCAN+rVV10 relaxation in our DFT code, with the learned potential PET-MAD choosing the steps, 3 runs (158 to 163 atoms): 108 to 496 s each on 16 vCPUs (AMD EPYC, Intel Xeon).", "r²SCAN+rVV10 single point in our DFT code, with a search for lower electronic states, 6 runs (158 to 163 atoms): 266 to 476 s each on 16 vCPUs (AMD EPYC, Intel Xeon).", "r²SCAN+rVV10 relaxation of a molecule in our DFT code, with the learned potential PET-MAD choosing the steps (5 atoms): 16 s on 8 vCPUs (AMD EPYC).", "r²SCAN+rVV10 single point of a molecule in our DFT code, with a search for lower electronic states (5 atoms): 17 s on 8 vCPUs (AMD EPYC).", "r²SCAN+rVV10 search for saddles and their ends in our DFT code, with the learned potential PET-MAD choosing the steps (163 atoms): 2,692 s on 16 vCPUs (Intel Xeon).", "rev-vdW-DF2 single point of a molecule in our DFT code, with a search for lower electronic states (5 atoms): 12 s on 8 vCPUs (AMD EPYC).", "RPBE single point of a molecule in our DFT code, with a search for lower electronic states (5 atoms): 8 s on 8 vCPUs (AMD EPYC).", "HSE06-D3(BJ) single point of a molecule in our DFT code, with a search for lower electronic states (5 atoms): 15 s on 8 vCPUs (AMD EPYC).", "rev-vdW-DF2 single point in our DFT code, with a search for lower electronic states (158 atoms): 143 s on 16 vCPUs (AMD EPYC).", "RPBE single point in our DFT code, with a search for lower electronic states (158 atoms): 138 s on 16 vCPUs (AMD EPYC).", "HSE06-D3(BJ) single point in our DFT code, with a search for lower electronic states (158 atoms): 40 s on one H200.", "rev-vdW-DF2 single points on 3 structures in our DFT code, with a search for lower electronic states (163 atoms): 1,398 s on 16 vCPUs (AMD EPYC).", "RPBE single points on 3 structures in our DFT code, with a search for lower electronic states (163 atoms): 814 s on 16 vCPUs (Intel Xeon).", "HSE06-D3(BJ) single points on 3 structures in our DFT code, with a search for lower electronic states (163 atoms): 124 s on one H100.", "r²SCAN+rVV10 force constants by finite differences in our DFT code, 4 runs (158 to 163 atoms): 803 to 5,717 s each on 16 vCPUs (AMD EPYC, Intel Xeon).", "r²SCAN+rVV10 force constants by finite differences in our DFT code (5 atoms): 55 s on 8 vCPUs (AMD EPYC).", "single points of a molecule or a capped cluster in HSE06-D3(BJ), ωB97M-V, r²SCAN+rVV10, in a triple-zeta basis, in our DFT code, 2 runs (5 to 21 atoms): 6 to 26 s each on 8 vCPUs (AMD EPYC).", "single points of a molecule or a capped cluster in HSE06-D3(BJ), ωB97M-V, r²SCAN+rVV10, in a triple-zeta basis, in our DFT code, 3 runs (26 atoms): 32 to 61 s each on 16 vCPUs (AMD EPYC, Intel Xeon)."]}